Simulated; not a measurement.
{"formula": "Zr3CTe3", "space_group": "P2_1/m", "property": "band gap", "method": {"name": "HSE06, without phonons or spin–orbit coupling, but for the values that name the coupling", "program": "dft", "known_error": "In our tests HSE06 closed several narrow gaps, of up to 0.3 eV, and an optical one of 0.75 eV. A zero can also be false where the real crystal has a lower symmetry."}, "notes": ["The calculation keeps the crystal's symmetry, so it could miss a gap that needs orbitals or charges to order, or atoms to pair."], "values": {"band_gap_eV": 0.0, "band_gap_with_spin_orbit_eV": 0.0}, "structure": {"cell": {"a": 8.034, "b": 3.695, "c": 11.058, "beta": 91.47}, "sites": [["Zr", "2e", 0.0897, 0.25, 0.3999], ["Zr", "2e", 0.1125, 0.25, 0.8217], ["Zr", "2e", 0.7009, 0.25, 0.3842], ["C", "2e", 0.1151, 0.25, 0.615], ["Te", "2e", 0.1466, 0.25, 0.1269], ["Te", "2e", 0.6186, 0.25, 0.632], ["Te", "2e", 0.6227, 0.25, 0.1287]], "relaxed_in": "r²SCAN", "starting_structure": "a calculated one from the Alexandria database"}, "ground_state": {"method": "r²SCAN", "program": "dft", "energy_above_hull_meV_per_atom": 40, "band_gap_eV": 0.0, "band_gap_with_spin_orbit_eV": 0.0, "magnetic_order": "none"}, "notes_on_the_results": {"notes": ["The valence and conduction bands overlap, by at least 0.55 eV.", "When HSE06 is made self-consistent with spin–orbit coupling, any gap is still under 0.05 eV."]}, "run_times": {"this_property": ["HSE06 single point with band energies (14 atoms, 48 k-points, bands at 10 k-points): 40 s on 16 vCPUs (AMD EPYC).", "HSE06+SOC single point with band energies (14 atoms, 48 k-points, bands at 3 k-points): 4.6 min on 32 vCPUs (AMD EPYC).", "Together these used 2.6 vCPU-hours."]}}